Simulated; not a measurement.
{"formula": "ScTiSbO6", "space_group": "P-31c", "property": "elastic stiffness", "method": {"name": "r²SCAN, from the stresses under strains of about 1% with the atoms relaxed, at 0 K", "program": "dft", "known_error": "In our tests of r²SCAN on semiconductors and insulators without moments, the bulk modulus was typically 6% from the measured one (167 crystals), and the shear modulus 4%, mostly too high (57)."}, "notes": ["The constants are the independent ones, in Voigt's notation, with x along a and y in the plane of a and b.", "The first three moduli are a polycrystal's, as Hill's means of Reuss's and Voigt's bounds, and they give the sound speeds and the Debye temperature. The hydrostatic bulk modulus is a single crystal's, in the limit of zero pressure. The minimum conductivity is Cahill's estimate of what vibrations alone would carry in the same solid fully disordered, at high temperature, and isn't the crystal's.", "An elastically stable crystal can still have unstable vibrations.", "The values leave out spin–orbit coupling.", "The remaining notes are on the crystal's structure and ground state.", "In a wide-gap oxide of Ti, V, Nb, Ta, Mo or W, the gap in r²SCAN is typically 0 to 15% below the measured edge of absorption, by our tests."], "values": {"bulk_modulus_GPa": 180, "shear_modulus_GPa": 90.2, "young_modulus_GPa": 232, "poisson_ratio": 0.28, "elastically_stable": true, "elastic_constants_GPa": {"C11": 341, "C12": 154, "C13": 116, "C33": 218, "C44": 96.6, "C15": 10.9}, "density_g_per_cm3": 5.02, "hydrostatic_bulk_modulus_GPa": 174, "bulk_modulus_bounds_GPa": [174, 186], "shear_modulus_bounds_GPa": [88.7, 91.7], "universal_anisotropy_index": 0.24, "bulk_over_shear_modulus": 1.99, "young_moduli_along_x_y_z_GPa": [247, 247, 164], "linear_compressibilities_along_x_y_z_per_TPa": [1.26, 1.26, 3.24], "longitudinal_sound_speed_km_per_s": 7.73, "transverse_sound_speed_km_per_s": 4.24, "mean_sound_speed_km_per_s": 4.73, "debye_temperature_K": 625, "minimum_lattice_thermal_conductivity_W_per_m_K": 1.8}, "structure": {"cell": {"a": 5.103, "c": 9.12}, "sites": [["Sc", "2b", 0, 0, 0], ["Ti", "2c", "1/3", "2/3", 0.25], ["Sb", "2d", "2/3", "1/3", 0.25], ["O", "12i", 0.0025, 0.3497, 0.1334]], "relaxed_in": "r²SCAN", "starting_structure": "a calculated one from the Alexandria database"}, "ground_state": {"method": "r²SCAN", "program": "dft", "energy_above_hull_meV_per_atom": 58, "magnetic_order": "none"}, "run_times": {"this_property": ["r²SCAN relaxation in a fixed cell for the elastic constants, 4 runs (18 atoms, 144 k-points, 5 steps): 15 to 35 s each on 16 vCPUs, summing to 98 s."]}}